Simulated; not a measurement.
{"step": "Ni(CH2CHCH2)(Cp)* → Ni(CH2CHCH)(Cp)* + H*", "abbreviations": {"Cp": "cyclopentadienyl, C5H5"}, "face": "NiSi(111)", "about": "Part of a network of reactions for the thermal atomic layer deposition of NiSi on itself. The slab was cut from the crystal at rev-vdW-DF2's lattice (a = 5.156, b = 3.364, c = 5.600 Å), and is 8.2 Å thick, with its lowest 57% of atoms held and Ni and Si outermost. In rev-vdW-DF2 it had the lowest surface energy, by only 1 to 3%, of 39 endings of 9 low-index faces that aren't polar, each in its smallest cell, at chemical potentials midway between those of the film's equilibria with its two neighbouring solids. In rev-vdW-DF2's tests of this slab with Cl, CO and an adatom, a finer k-mesh than the energies' moved an energy of adsorption by up to 0.01 eV (0.8%), a wider cell (where the site was the same) by 0.009 eV (0.7%), and more held layers by 0.03 eV (2.3%), where the percentages are of those energies' mean size.", "method": "Plane-wave PAW DFT in our DFT code. rev-vdW-DF2 made the structures and vibrations, from starts that learned potentials proposed, and r²SCAN+rVV10, optB88-vdW and RPBE are single points on those structures. optB88-vdW is close kin to rev-vdW-DF2, so their agreement shows little, and RPBE has no dispersion, so it binds large fragments too weakly. A star marks what is adsorbed. Each fragment is alone in its cell on a clean face, where a film that grows is crowded and rough. Energies are electronic, with no zero-point energy unless they say so. The slab is Ni42Si48, with its lowest 51 atoms held, in a cell of 1.16 nm² by 27.5 Å, with a dipole correction. Its k-mesh is 2×2 shifted for structures and 3×3 shifted for energies, which are extrapolated from a Gaussian smearing of 0.2 eV. Each energy had a search for lower electronic states. rev-vdW-DF2's also tested for a magnet, and the other methods have spin only where it found one. Wavenumbers are with the slab held still, so by the reduced mass the stretch of a bond to one of its atoms is too low, by up to about half where that atom is much the lighter. Reactants and products are each at their lowest found, and apart, from runs that aren't among those timed here. For a metal complex that any cycle doses, a whole silane, H2, O2, O3 and N2O, that is only among the forms in which it lands from the gas. Free molecules and solids were relaxed in rev-vdW-DF2 too, in cells and meshes of their own, and each method has one cutoff for them and the slab. Atoms count as bonded within 1.22 times the sum of their covalent radii plus 0.1 Å, and hollows of different stacking aren't told apart.", "search": "The learned potential PET-MAD began 18 scans and 40 guesses with the bonds half made, and refined the lowest, which it also tried at 24 other places. Another learned potential climbed from 32 copies of the lowest tops. A second search began from a low pose of Ni(CH2CHCH2)(Cp)* that DFT had relaxed. DFT tried 7 of the lowest paths, and a lower one may exist. Moves between sites and conformers are taken to be faster than the step. One calculator jumped between all these structures, which is the likely cause of any warning on its trajectory's energy.", "known_errors": ["Against 15 barriers of small molecules on Ru, Rh, Ir and NiAl, derived from measurements (three are those of functionals that match molecular beams, one of them RPBE), the mean absolute error was 0.41 eV (46% of the mean size) in rev-vdW-DF2, 0.50 (55%) in r²SCAN+rVV10, 0.35 (39%) in optB88-vdW and 0.16 (18%) in RPBE. On average rev-vdW-DF2 put the 7 from the gas 0.56 eV (77%) too low, the 5 splittings on the surface 0.29 eV (31%) too low and the 3 recombinations 0.28 eV (22%) too high. In rev-vdW-DF2, 29 differences between them of over 0.2 eV (0.87 on average) were 58% off, and 86% had the right sign. So rev-vdW-DF2 missed our pass mark (0.2 eV and 25%, with differences under 50% off and 85% right in sign). RPBE met it. Trends between faces are barely tested. No measured case had a halogen, a precursor or a large ligand, or was on Mo or a silicide.", "In all 26 whole reactions that were checked against tabulated enthalpies (of metal halides, carbonyls and RuO₄), all four methods put the way from the gaseous precursor to the film too far uphill, by a mean 1.6 to 1.9 eV a molecule (47% to 57% of the mean size). Their spread doesn't show this error, and how it's shared among the steps is unknown.", "A random 162 steps were searched again on PET-MAD alone, about three times as hard and from another seed. In rev-vdW-DF2 its top was over 0.1 eV lower (about 14% of a typical barrier) in 24, and that much higher in 11. Only 10 of the lower ones were converged saddles that lead to the products, and those were at most 0.5 eV lower.", "As a test of the program alone, VASP made r²SCAN+rVV10 single points on the same structures for 1099 steps of smaller fragments without spin. Its barriers differed from our DFT code's by a mean 0.004 eV (0.6% of their mean size), and by at most 0.03."], "outcome": "The top is a saddle that was converged on DFT's forces, with a negative curvature along its mode. DFT relaxations from its two sides gave the structures before and after it. Those could stop at 0.05 eV/Å, so either may be a shelf and no true minimum.", "top_above_the_reactants_eV": {"rev-vdW-DF2": 1.24, "r²SCAN+rVV10": 1.25, "optB88-vdW": 1.41, "RPBE": 1.43, "range": "0.19 eV, 14% of their mean size (0.17 eV without RPBE)"}, "top_above_the_free_molecule_eV": {"rev-vdW-DF2": -0.68, "r²SCAN+rVV10": -0.9, "optB88-vdW": -0.63, "RPBE": 0.86, "range": "1.76 eV, 229% of their mean size (0.27 eV without RPBE)", "signs": "differ, but only by RPBE's"}, "reaction_energy_eV": {"rev-vdW-DF2": -1.6, "r²SCAN+rVV10": -1.83, "optB88-vdW": -1.52, "RPBE": -1.13, "range": "0.70 eV, 46% of their mean size (0.31 eV without RPBE)", "signs": "agree"}, "rates": {"about": "By transition-state theory, at kT/h over the highest in free energy of the top and the two sides, with no tunnelling, diffusion or count of equivalent paths. Where two fragments meet, a constant is per site, and is to be multiplied by both coverages. The adsorbate's atoms vibrate harmonically on a rigid slab, with imaginary modes and those under 50 cm⁻¹ raised to that, which understates the entropy of what is loosely bound.", "°C": [200, 300, 400], "forward": {"rev-vdW-DF2_zero_point_change_to_the_top_eV": -0.17, "rev-vdW-DF2_prefactor_over_the_top_at_300_°C_per_s": "6.4e+12", "log10_rate_constant_per_s": {"rev-vdW-DF2": [1.3, 3.4, 4.8], "r²SCAN+rVV10": [1.2, 3.3, 4.8], "optB88-vdW": [-0.5, 1.9, 3.6], "RPBE": [-0.7, 1.7, 3.4], "range": [2.0, 1.7, 1.4], "range_without_RPBE": [1.8, 1.5, 1.2]}}, "backward": {"rev-vdW-DF2_zero_point_change_to_the_top_eV": -0.02, "rev-vdW-DF2_prefactor_over_the_top_at_300_°C_per_s": "2.0e+13", "log10_rate_constant_per_s": {"rev-vdW-DF2": [-16.8, -11.5, -7.8], "r²SCAN+rVV10": [-19.3, -13.6, -9.5], "optB88-vdW": [-17.7, -12.2, -8.4], "RPBE": [-13.8, -9.0, -5.7], "range": [5.5, 4.6, 3.8], "range_without_RPBE": [2.5, 2.1, 1.7]}}, "from_the_gas": {"about": "Of an ideal gas that is trapped at every collision, and then either leaves or takes this step, on 15 sites a nm².", "collisions_per_site_and_s_at_10_Pa": [6300.0, 5700.0, 5300.0], "log10_chance_per_collision": {"rev-vdW-DF2": [0.0, 0.0, -0.2], "r²SCAN+rVV10": [0.0, 0.0, 0.0], "optB88-vdW": [0.0, -0.1, -0.3], "RPBE": [-13.8, -12.3, -11.2], "range": [13.8, 12.3, 11.2], "range_without_RPBE": [0.0, 0.1, 0.3]}}}, "in_rev-vdW-DF2": {"apart": {"Ni(CH2CHCH2)(Cp)*": "Ni to 1 Si; C to 1 Si", "Ni(CH2CHCH)(Cp)*": "Ni to 1 Ni and 3 Si; C to 1 Ni; C to 1 Si (×3)", "H*": "H to 1 Si"}, "along_the_path": {"before": {"eV_against_the_top_on_the_structures_mesh": -1.23, "parting_C7–H8_Å": 1.09, "bonded": "Ni to 1 Si; C to 1 Si"}, "top": {"eV_against_the_top_on_the_structures_mesh": 0.0, "parting_C7–H8_Å": 1.66, "bonded": "Ni to 1 Si; C to 1 Si; C to 1 Ni; H to 1 Ni"}, "after": {"eV_against_the_top_on_the_structures_mesh": -0.2, "parting_C7–H8_Å": 2.27, "bonded": "Ni to 1 Si; C to 1 Si; C to 1 Ni; H to 1 Ni and 1 Si"}}, "at_the_top": {"bonds_to_the_slab_Å": {"Ni1–Si(s)": [2.27], "C2–Si(s)": [1.91], "C7–Ni(s)": [2.03], "H8–Ni(s)": [1.51]}, "own_bonds_Å": {"Ni1–C5": 2.1, "C2–C5": 1.51, "Ni1–C7": 2.01, "C5–C7": 1.4, "Ni1–C10": 2.12, "Ni1–C12": 2.21, "C10–C12": 1.42, "Ni1–C14": 2.25, "C12–C14": 1.44, "Ni1–C16": 2.19, "C14–C16": 1.41, "Ni1–C18": 2.06, "C10–C18": 1.44, "C16–C18": 1.44}, "bader_charge_e": -0.93, "bader_charges_e": {"Ni1": 0.32, "C2": -0.63, "C5": -0.08, "C7": -0.29, "C10": -0.1, "C12": -0.08, "C14": -0.09, "C16": -0.09, "C18": -0.13}, "work_function_eV": {"clean": 4.92, "with_it": 3.95}, "d_band_centre_of_the_bonded_atoms_when_clean_eV": -1.9, "largest_move_of_a_slab_atom_Å": 0.36, "wavenumbers_cm-1": "814i 45 65 85 107 123 147 167 219 245 262 319 358 397 421 475 499 558 573 652 664 760 785 801 814 817 820 873 881 905 947 983 998 1038 1041 1068 1085 1111 1175 1233 1239 1322 1335 1355 1395 1400 1427 1731 2916 2950 2980 3005 3083 3126 3136 3146 3152", "structure_Å": "Ni1 0.00 0.00 2.04; C2 -1.05 -2.94 1.86; H3 -1.07 -3.88 2.43; H4 -2.04 -2.47 1.98; C5 0.07 -2.07 2.39; H6 0.26 -2.18 3.46; C7 1.14 -1.59 1.61; H8 1.82 -2.64 0.51; H9 2.09 -1.38 2.11; C10 -1.45 1.04 3.18; H11 -2.52 1.00 2.95; C12 -0.75 0.24 4.11; H13 -1.19 -0.56 4.72; C14 0.63 0.63 4.11; H15 1.42 0.17 4.70; C16 0.79 1.69 3.19; H17 1.71 2.22 2.97; C18 -0.49 1.93 2.59; H19 -0.73 2.73 1.88; Si(s) -0.72 0.13 -0.11; Si(s) -0.77 -3.29 0.00; Ni(s) 1.02 -1.75 -0.41"}}, "run_times": ["a search for a fragment's poses with the learned potential PET-MAD (109 atoms): 1,691 s on 16 vCPUs (AMD EPYC).", "a search for a step's saddles with the learned potential PET-MAD, 2 runs (109 atoms): 2,919 to 3,525 s each on 16 vCPUs (AMD EPYC, Intel Xeon).", "rev-vdW-DF2 search for a saddle and its ends in our DFT code, with the learned potential PET-MAD choosing the steps, 3 runs (109 atoms): 843 to 2,437 s each on 16 vCPUs (AMD EPYC).", "rev-vdW-DF2 relaxation of a slab in our DFT code (90 atoms): 40 s on 16 vCPUs (AMD EPYC).", "rev-vdW-DF2 single point on a slab in our DFT code, with a search for lower electronic states, 3 runs (90 to 109 atoms): 25 to 306 s each on 16 vCPUs (AMD EPYC).", "r²SCAN+rVV10 single point on a slab in our DFT code, with a search for lower electronic states, 2 runs (90 to 109 atoms): 171 to 449 s each on 16 vCPUs (AMD EPYC).", "optB88-vdW single point on a slab in our DFT code, with a search for lower electronic states, 2 runs (90 to 109 atoms): 38 to 88 s each on 16 vCPUs (AMD EPYC).", "RPBE single point on a slab in our DFT code, with a search for lower electronic states, 2 runs (90 to 109 atoms): 40 to 110 s each on 16 vCPUs (AMD EPYC, Intel Xeon).", "searches for saddles and their ends with a learned potential, and not DFT (109 atoms): 14 s on one shared H100.", "rev-vdW-DF2 force constants of an adsorbate by finite differences in our DFT code, 4 runs (109 atoms): 374 to 1,171 s each on 16 vCPUs (AMD EPYC, Intel Xeon)."]}